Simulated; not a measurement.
{"formula": "TiCoSi", "space_group": "P-62m", "property": "Bader charges", "method": {"name": "r²SCAN, with Bader's analysis of the density", "program": "our DFT code", "known_error": "In our tests on over 100 crystals, our DFT code's and VASP's mean charges of an element differed by 0.01 e in the median, and by about 0.3 e at most, in perchlorates, where our DFT code's match a calculation with all the electrons."}, "notes": ["Sites are numbered by element in the order of the structure's list, and are given only where an element's atoms differ by 0.05 e or more.", "A Bader charge is not an oxidation state: in a salt it's usually smaller, and in an alloy it also counts how the atoms share the space.", "Our own script averages the atoms' charges, and gives any maximum of the density on a bond between two like atoms of a non-metal or metalloid to those atoms.", "Electrons between the atoms, as in an electride, count as an atom's unless the density has a maximum there.", "The remaining notes are on the crystal's structure and ground state.", "A real form can lie above another if it is made at high pressure or temperature. DFT can also misrank two forms, as r²SCAN puts rutile above anatase, and hcp Co above bcc.", "r²SCAN puts the magnetic metals Cr, Fe and Co too low in energy beside many of their compounds, so one that has been made can seem unstable, most of all where that element is among its competing phases.", "r²SCAN can give a metal moments that are too large, or that the real one lacks, and can choose the wrong order."], "caution": "The crystal's structure or ground state is in some doubt; see the notes after the results.", "values": {"mean_charges_e": {"Ti": 1.42, "Co": -0.6, "Si": -0.82}, "charges_of_unlike_sites_e": {"Si1": -0.45, "Si2": -1.0}, "mean_basin_volumes_Å3": {"Ti": 9.6, "Co": 13.3, "Si": 15.6}}, "structure": {"cell": {"a": 6.059, "c": 3.635}, "sites": [["Ti", "3f", 0.4316, 0, 0], ["Co", "3g", 0.7545, 0, 0.5], ["Si", "1a", 0, 0, 0], ["Si", "2d", "1/3", "2/3", 0.5]], "relaxed_in": "r²SCAN", "starting_structure": "a calculated one from the Materials Project"}, "ground_state": {"method": "r²SCAN", "program": "our DFT code", "energy_above_hull_meV_per_atom": 22, "magnetic_order": "antiferromagnetic"}, "notes_on_the_results": {"notes": ["The remaining notes are on the crystal's structure and ground state.", "The crystal lies 22 meV per atom above another structure of this formula, one from the Materials Project in space group Pnma."]}, "run_times": {"this_property": ["Our DFT code, r²SCAN single point with Bader charges (18 atoms, 448 k-points, spin-polarised): 43 s on 16 vCPUs (AMD EPYC)."]}}